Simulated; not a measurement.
{"formula": "C4H14Li2O12P4", "space_group": "C2/c", "property": "Seebeck coefficient against doping and temperature", "of": {"carriers": "holes"}, "method": {"name": "Boltzmann equation at a constant relaxation time, on HSE06's bands with spin–orbit coupling", "program": "The DFT code and BoltzTraP2 26.3.1", "known_error": "In our only tests with gaps over 1 eV in r²SCAN, on three oxides and TiCoSb, whose gaps reach 2.2 eV, it fell short of all 14 measured coefficients, typically by a third. Our tests had bands that were fitted to HSE06's levels at fewer k-points."}, "notes": ["Each mass is that of one parabolic band with as many holes and the same conductivity or Seebeck coefficient.", "The values without an axis are for grains of all orientations side by side. In so low a symmetry the axes are the conductivity's principal ones, which are found anew at each doping and temperature.", "While one sign of carrier conducts, the coefficient depends on how the relaxation time changes with energy, and not on its length. The second set of values has scattering in proportion to the density of states, which in doped crystals missed measurements by more, nearly always falling short, and sometimes had the wrong sign.", "The highest power factor is sought among the dopings of 10¹⁷ to 10²¹ per cm³ that give the coefficient the carriers' own sign, and leave the Fermi level within 0.5 eV of the gap.", "Doping only moves the Fermi level in the static crystal's bands, which is crude at 10²¹ per cm³. Phonon drag and polarons are left out, and whether the crystal can be so doped or so heated isn't calculated.", "The remaining notes are on the crystal's structure and ground state.", "Another structure of this formula may hold other molecules, as an isomer does, and then isn't a form of the same compound.", "The gap in r²SCAN+rVV10 is typically 20 to 30% too narrow, by our tests."], "caution": "The crystal's structure or ground state is in some doubt; see the notes after the results.", "structure": {"cell": {"a": 16.465, "b": 8.95, "c": 4.763, "beta": 107.18}, "sites": [["Li", "4e", 0, 0.0046, 0.25], ["H", "4e", 0, 0.6451, 0.25], ["H", "8f", 0.1134, 0.3475, 0.4699], ["H", "8f", 0.2017, 0.132, 0.7775], ["H", "8f", 0.246, 0.1013, 0.1584], ["C", "8f", 0.2186, 0.1862, 0.9927], ["P", "8f", 0.1207, 0.2448, 0.0499], ["O", "8f", 0.0664, 0.113, 0.0712], ["O", "8f", 0.076, 0.3512, 0.7956], ["O", "8f", 0.1517, 0.3341, 0.3478]], "relaxed_in": "r²SCAN+rVV10", "starting_structure": "a measured one from the Crystallography Open Database"}, "values": {"net_doping_per_cm3": [1e+18, 1e+19, 1e+20, 1e+21], "seebeck_coefficient_microvolt_per_K": {"300 K": [699, 501, 305, 117], "600 K": [759, 561, 362, 164], "900 K": [789, 590, 392, 192]}, "seebeck_coefficient_with_scattering_by_density_of_states_microvolt_per_K": {"300 K": [631, 433, 239, 71], "600 K": [723, 525, 327, 138], "900 K": [766, 567, 369, 173]}, "seebeck_coefficient_by_axis_microvolt_per_K": {"best conducting": {"300 K": [702, 504, 307, 113], "600 K": [754, 555, 356, 156], "900 K": [781, 582, 384, 183]}, "second": {"300 K": [684, 486, 292, 133], "600 K": [779, 580, 383, 192], "900 K": [814, 616, 417, 220]}, "third": {"300 K": [699, 501, 306, 130], "600 K": [771, 572, 374, 178], "900 K": [803, 605, 406, 208]}}, "conductivity_over_relaxation_time_1e18_per_ohm_m_s": {"300 K": [0.0094, 0.094, 0.92, 7.4], "600 K": [0.0057, 0.057, 0.56, 4.8], "900 K": [0.0039, 0.039, 0.39, 3.4]}, "conductivity_over_relaxation_time_by_axis_1e18_per_ohm_m_s": {"best conducting": {"300 K": [0.021, 0.21, 2.1, 17], "600 K": [0.013, 0.13, 1.2, 11], "900 K": [0.0084, 0.084, 0.83, 7.3]}, "second": {"300 K": [0.004, 0.04, 0.38, 2.8], "600 K": [0.0025, 0.025, 0.25, 2.2], "900 K": [0.0019, 0.019, 0.19, 1.8]}, "third": {"300 K": [0.0029, 0.029, 0.28, 2.3], "600 K": [0.0019, 0.019, 0.18, 1.6], "900 K": [0.0014, 0.014, 0.13, 1.2]}}, "fermi_level_below_the_valence_band_top_eV": {"300 K": [-0.15, -0.09, -0.02, 0.05], "600 K": [-0.36, -0.24, -0.12, 0.01], "900 K": [-0.59, -0.41, -0.23, -0.04]}, "conductivity_mass_in_electron_masses": {"300 K": [3.0, 3.0, 3.1, 3.8], "600 K": [5.0, 5.0, 5.1, 5.9], "900 K": [7.2, 7.2, 7.3, 8.2]}, "seebeck_mass_in_electron_masses": {"300 K": [4.9, 4.9, 4.9, 4.4], "600 K": [3.9, 3.9, 3.9, 3.5], "900 K": [3.3, 3.3, 3.3, 3.0]}, "highest_power_factor_over_relaxation_time_1e10_W_per_m_K2_s": {"300 K": 12, "600 K": 13, "900 K": 13}, "doping_at_that_power_factor_per_cm3": {"300 K": 4e+20, "600 K": 7e+20, "900 K": 9e+20}, "seebeck_coefficient_at_that_power_factor_microvolt_per_K": {"300 K": 181, "600 K": 194, "900 K": 199}, "gap_of_these_bands_eV": 7.52}, "ground_state": {"method": "r²SCAN+rVV10", "program": "dft", "energy_above_hull_meV_per_atom": 44, "magnetic_order": "none"}, "notes_on_the_results": {"notes": ["HSE06's levels were calculated at every k-point. A rough fit to them, from r²SCAN's bands, served only to choose the first of those k-points.", "The bands have a gap of 7.52 eV, against a gap of 6.38 eV in r²SCAN with spin–orbit coupling.", "Within 0.3 eV of their top, the valence bands have maxima at the zone-boundary point k = (1, 0, 0) (one valley), at Γ (one valley, 0.01 eV lower) and at a point near k = (1, 0.46, −0.5) (2 valleys, 0.18 eV lower). Here k is in the reciprocal axes of the conventional cell. Valleys with a barrier of under 15 meV between them count as one. Where two bands cross, the interpolation can make the crossing look like a valley.", "The sums count the calculated bands' states within 1.2 eV of the band edges, with BoltzTraP2's limit on the Fermi function's argument (fd._FD_XMAX) set to 60. For the second set, our script finds the mean squared velocity at each energy in bins of 0.005 meV, on up to eight randomly shifted k-meshes.", "BoltzTraP2 interpolated the bands from 161 k-points that symmetry leaves distinct, and misses further points near the edges by about 3 meV. As a check, the sums were repeated with those further points in the interpolation, with other random shifts. That changes the given tables of Seebeck coefficients and conductivities by 2% or less, with a coefficient's size taken as at least 86 μV/K and at most 500.", "The remaining notes are on the crystal's structure and ground state.", "The crystal's relaxation moved far from the starting structure.", "Its cell's c ends 12% shorter than in the measured structure from which it began, which is beyond the usual error.", "Another structure of this formula, in space group C2/c too but with its atoms arranged differently, lies 16 meV per atom below the crystal."]}, "run_times": {"this_property": ["r²SCAN single point (36 atoms, 40 k-points): 12 s on 4 vCPUs (AMD EPYC).", "r²SCAN single point (36 atoms, 135 k-points): 12 s on 16 vCPUs (AMD EPYC).", "r²SCAN single point with band energies, 2 runs (36 atoms, 40 k-points): 7 s (bands at 10 k-points) and 12 s (bands at 77 k-points) on 16 vCPUs (AMD EPYC).", "r²SCAN+SOC single point with band energies, 6 runs (36 atoms, 40 k-points): from 15 s (bands at 6 k-points) to 70 s (bands at 112 k-points) on 16 vCPUs (AMD EPYC), summing to 3.5 min.", "Gaussian-process model of a hybrid's correction to the bands, 4 runs: 1 to 3 s each on 4 vCPUs (Intel Xeon), summing to 7 s.", "HSE06+SOC single point with band energies, 3 runs (36 atoms, 12 k-points, light settings): from 98 s to 2.4 min (both of those: bands at 12 k-points) on 16 vCPUs (AMD EPYC), summing to 6.2 min.", "HSE06+SOC single point with band energies, 4 runs (36 atoms, 12 k-points, light settings): from 5.9 min (bands at 17 k-points) to 42 min (bands at 92 k-points) on 16 vCPUs (Intel Xeon), summing to 1.8 h.", "BoltzTraP2, band interpolation and Boltzmann transport, 2 runs (36 atoms, 12 bands): 31 s (193 irreducible k-points) and 33 s (161 irreducible k-points) on 4 vCPUs (AMD EPYC).", "BoltzTraP2, band interpolation and search for valleys (36 atoms, 12 bands, 161 irreducible k-points): 3 s on 4 vCPUs (AMD EPYC).", "Together these used 31 vCPU-hours."]}}